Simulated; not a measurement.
{"formula": "ScHfRu2", "space_group": "Fm-3m", "property": "Bader charges", "method": {"name": "r²SCAN, with Bader's analysis of the density", "program": "our DFT code", "known_error": "In our tests on over 100 crystals, our DFT code's and VASP's mean charges of an element differed by 0.01 e in the median, and by about 0.3 e at most, in perchlorates, where our DFT code's match a calculation with all the electrons."}, "notes": ["A Bader charge is not an oxidation state: in a salt it's usually smaller, and in an alloy it also counts how the atoms share the space.", "Our own script averages the atoms' charges, and gives any maximum of the density on a bond between two like atoms of a non-metal or metalloid to those atoms.", "Electrons between the atoms, as in an electride, count as an atom's unless the density has a maximum there.", "The values leave out spin–orbit coupling."], "structure": {"cell": {"a": 6.415}, "sites": [["Sc", "4a", 0, 0, 0], ["Hf", "4b", 0.5, 0.5, 0.5], ["Ru", "8c", 0.25, 0.25, 0.25]], "relaxed_in": "r²SCAN", "starting_structure": "a calculated one from the Materials Project"}, "values": {"mean_charges_e": {"Sc": 1.52, "Hf": 1.49, "Ru": -1.5}, "mean_basin_volumes_Å3": {"Sc": 9.7, "Hf": 13.3, "Ru": 21.5}}, "ground_state": {"method": "r²SCAN", "program": "our DFT code", "energy_above_hull_meV_per_atom": 0, "magnetic_order": "none"}, "run_times": {"this_property": ["Our DFT code, r²SCAN single point with Bader charges (4 atoms, 15×15×15 k-mesh): 11 s on 4 vCPUs (AMD EPYC)."]}}